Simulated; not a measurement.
{"formula": "Rb2MgZnF6", "space_group": "Fm-3m", "property": "relaxed structure and formation energy", "method": {"name": "r²SCAN", "program": "dft", "known_error": "On oxides and halides in our tests, it missed measured formation enthalpies by 0.07 eV per atom and volumes by 1% on average. Its competing phases and elements may have used any of our builds. Put on one zero, their energies agreed within 0.13 meV per atom in nine of ten, but about one magnetic run in fifty ended in another state."}, "notes": ["A learned potential took the relaxation's first steps, and DFT finished it. No distortion of lower symmetry was looked for, except any that an order of spins or orbitals brings, so the crystal may be unstable against one.", "The hull is built from a list of measured and predicted phases of these elements, in the same method. Most of those were relaxed by a learned potential and then loosely by DFT, which in a few left the potential's cell as it was.", "The formation energy is relative to bcc Rb, hcp Mg, hcp Zn and F₂ molecules.", "Our list of phases has no other structure of this formula, so none was compared.", "The gap of a halide in r²SCAN is typically 25 to 35% too narrow, by our tests."], "structure": {"cell": {"a": 8.166}, "sites": [["Rb", "8c", 0.25, 0.25, 0.25], ["Mg", "4a", 0, 0, 0], ["Zn", "4b", 0.5, 0.5, 0.5], ["F", "24e", 0.2475, 0, 0]], "relaxed_in": "r²SCAN", "before_relaxation": {"source": "a calculated one from the Alexandria database", "space_group": "Fm-3m", "cell": {"a": 8.308}, "sites": [["Rb", "8c", 0.25, 0.25, 0.25], ["Mg", "4a", 0, 0, 0], ["Zn", "4b", 0.5, 0.5, 0.5], ["F", "24e", 0.2471, 0, 0]]}}, "values": {"formation_energy_eV_per_atom": -3.178, "energy_above_hull_meV_per_atom": 1, "cohesive_energy_eV_per_atom": 4.17, "band_gap_eV": 6.59, "gap_is_direct": true, "least_direct_gap_eV": 6.59, "density_g_per_cm3": 4.57, "volume_Å3_per_atom": 13.61, "magnetic_order": "none", "dimensions_of_bonding": 3, "is_polar": false, "nearest_neighbours_Å": {"Mg–F": 2.02, "Zn–F": 2.06, "Rb–F": 2.89}, "neighbours": {"Rb": "12 F at 2.89 Å [RbF₁₂ cuboctahedron]", "Mg": "6 F at 2.02 Å [MgF₆ octahedron]", "Zn": "6 F at 2.06 Å [ZnF₆ octahedron]", "F": "1 Mg at 2.02 Å, 1 Zn at 2.06 Å and 4 Rb at 2.89 Å"}, "shortest_distances_of_other_pairs_Å": {"Rb–Mg": 3.54, "Rb–Zn": 3.54}, "lowest_mixture_of_other_formulas": [{"formula": "RbMgF3", "space_group": "Pm-3m", "share_of_atoms": 0.5, "formation_energy_eV_per_atom": -3.541, "structure_is_from": "the Materials Project"}, {"formula": "RbZnF3", "space_group": "Pm-3m", "share_of_atoms": 0.5, "formation_energy_eV_per_atom": -2.817, "structure_is_by_analogy": true}], "energy_above_that_mixture_meV_per_atom": 1}, "notes_on_the_results": {"notes": ["Through its 6 F, Mg shares corners with 6 Zn. Through its 6 F, Zn shares corners with 6 Mg. That count leaves out Rb.", "No moments survive from a start with parallel spins.", "The band gap is direct, at Γ."]}, "run_times": {"relaxation_and_ground_state": ["The learned potential PET-MAD, first guess at the structure, which DFT may not use (10 atoms): 22 s on 4 vCPUs (Intel Xeon).", "r²SCAN single point, 2 runs (10 atoms): 5 s (7×7×7 k-mesh) and 7 s (4×4×4 k-mesh, spin-polarised) on 4 vCPUs (Intel Xeon).", "r²SCAN relaxation (10 atoms, 4×4×4 k-mesh, 5 steps): 6 s on 4 vCPUs (Intel Xeon).", "r²SCAN single point with band energies, 2 runs (10 atoms, 4×4×4 k-mesh): 5 s (bands at 2 k-points) and 8 s (bands at 32 k-points) on 4 vCPUs (Intel Xeon).", "Together these used 3.5 vCPU-minutes."]}}